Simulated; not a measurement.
{"formula": "Ca2In5Bi5", "space_group": "C2/m", "property": "plasma frequency and Fermi velocity", "method": {"name": "r²SCAN+rVV10", "program": "The DFT code and BoltzTraP2 26.3.1", "known_error": "In our tests on 28 metals, its plasma frequencies missed the measured ones by 13% in the median and were mostly too high, most of all in the magnets Fe and FeSn, at 1.7 and 2.6 times the measured."}, "notes": ["BoltzTraP2 interpolated the bands from 9548 irreducible k-points. The sums over the Fermi surface are at 300 K, without spin–orbit coupling. The plasma frequency is Drude's, unscreened. All electrons are taken to have one mean free path λ, which isn't calculated. Correlations that make electrons heavier are left out."], "caution": "The crystal's structure or ground state is in some doubt; see the notes after the results.", "structure": {"cell": {"a": 17.221, "b": 4.454, "c": 11.365, "beta": 123.84}, "sites": [["Ca", "4i", 0.1596, 0, 0.5242], ["In", "2a", 0, 0, 0], ["In", "4i", 0.0782, 0, 0.7507], ["In", "4i", 0.1977, 0, 0.2518], ["Bi", "2d", 0, 0.5, 0.5], ["Bi", "4i", 0.2843, 0, 0.9134], ["Bi", "4i", 0.4489, 0, 0.7519]], "relaxed_in": "r²SCAN+rVV10", "starting_structure": "a calculated one from the Alexandria database"}, "values": {"plasma_frequency_eV": 3.03, "rms_fermi_velocity_1e5_m_per_s": 5.89, "resistivity_times_mean_free_path_1e-16_ohm_m2": 33.8, "lowest_plasma_frequency_eV": 1.87, "highest_plasma_frequency_eV": 3.75, "resistivity_times_mean_free_path_along_best_axis_1e-16_ohm_m2": 23.1, "resistivity_times_mean_free_path_along_worst_axis_1e-16_ohm_m2": 78.3}, "ground_state": {"method": "r²SCAN+rVV10", "program": "dft", "energy_above_hull_meV_per_atom": 108, "magnetic_order": "none"}, "notes_on_the_results": {"notes": ["The plasma frequency is 3.75 eV along b, 3.15 at 6° from [10−1] and 1.87 at 21° from [101], with a root mean square of 3.03. On their own k-mesh, these sums have 0.30 states per eV and atom at the Fermi level.", "The resistivity times λ is 23.1 × 10⁻¹⁶ Ω m² along b, 30.6 at 6° from [10−1] and 78.3 at 22° from [101], with a harmonic mean of 33.8.", "The remaining notes are on the crystal's structure and ground state.", "The crystal's relaxation moved far from the starting structure."]}, "run_times": {"this_property": ["r²SCAN+rVV10 single point with band energies, 16 runs (12 atoms, 135 k-points): from 16 s (bands at 62 k-points) to 2.1 min (bands at 1,909 k-points) on 16 vCPUs (Intel Xeon), summing to 20 min.", "BoltzTraP2, band interpolation and Boltzmann transport, 4 runs (12 atoms): from 3 s (5 bands, 62 irreducible k-points) to 7 s (6 bands, 1,231 irreducible k-points) on 4 vCPUs (AMD EPYC), summing to 16 s.", "BoltzTraP2, band interpolation and Boltzmann transport, 2 runs (12 atoms, 6 bands): 24 s (3,562 irreducible k-points) and 3.8 min (9,548 irreducible k-points) on 32 vCPUs (AMD EPYC).", "Together these used 7.7 vCPU-hours."]}}